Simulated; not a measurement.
{"formula": "NbFe2", "space_group": "P6_3/mmc", "property": "surface energy and work function", "of": {"face": "(0 0 0 1)", "terminations": ["Nb, with Fe at 0.45 Å beneath it as cut", "3 Fe, with Nb at 1.54 Å beneath it as cut"]}, "method": {"name": "r²SCAN on a slab", "program": "dft", "known_error": "In our r²SCAN tests on four faces of Fe and Ni, work functions were 0.25 to 1.0 eV too low, and Fe's mean surface energy matched measurement; other magnets' are untested."}, "notes": ["The slab was started in the crystal's magnetic order, and no other was tried at the face.", "The surface stress is rough: in our test on one face of a metal, it went from 0.8 to 1.9 N/m with the mesh and the thickness.", "The moments are sizes, for each element's outermost atoms, however deep those lie. Each is within a sphere whose radius is about 0.4 of its atom's shortest bond, so a change in that bond at the face changes the value by that alone.", "The cut breaks 43.5 Nb–Fe (2.81 to 2.89 Å), 14.5 Fe–Fe (2.45 Å) and 4.8 Nb–Nb (3.07 Å) bonds per nm², for the two new faces together.", "The slab's two sides differ, so its energy and stress are their means, and any pair of numbers is in the order of the terminations.", "The slab is bare and stoichiometric. A learned potential (PET-OMat) chose its cut and starting positions, from which r²SCAN relaxed it, with its middle held. A reconstruction may have been missed, and no other thickness was tried.", "The remaining notes are on the crystal's structure and ground state.", "r²SCAN puts the magnetic metals Cr, Fe and Co too low in energy beside many of their compounds, so one that has been made can seem unstable, most of all where that element is among its competing phases.", "r²SCAN can give a metal moments that are too large, or that the real one lacks, and can choose the wrong order."], "values": {"mean_surface_energy_J_per_m2": 2.66, "work_function_eV": [4.14, 4.38], "mean_tensile_surface_stress_averaged_over_directions_N_per_m": 1.4, "outer_atoms_move_out_from_slab_middle_A": [{"Nb": -0.2}, {"Fe": -0.05}], "moment_within_spheres_of_topmost_atoms_μB": [{"Fe": 3.02}, {"Fe": 2.88}], "their_moment_within_spheres_in_the_crystal_μB": [{"Fe": 2.61}, {"Fe": 2.54}]}, "structure": {"cell": {"a": 4.889, "c": 7.955}, "sites": [["Nb", "4f", "1/3", "2/3", 0.0569], ["Fe", "2a", 0, 0, 0], ["Fe", "6h", 0.8311, 0.6622, 0.25]], "relaxed_in": "r²SCAN", "starting_structure": "a calculated one from the Materials Project", "slab": {"atoms": 24, "thickness_A": 15.9, "surface_cell": {"a": 4.89, "b": 4.89, "gamma": 120.0}}}, "ground_state": {"method": "r²SCAN", "program": "dft", "energy_above_hull_meV_per_atom": 3, "magnetic_order": "ferromagnetic"}, "run_times": {"this_property": ["The learned potential PET-OMat, first guess at the structure, which DFT may not use (12 atoms): 7 s on 4 vCPUs (AMD EPYC).", "The learned potential PET-OMat, screening and relaxations of candidate slabs, 3 runs (at most 96 atoms): from 44 s (1 face) to 2.2 min (12 faces) on 16 vCPUs, summing to 4.1 min.", "r²SCAN relaxation in a fixed cell, 4 runs (spin-polarised, cell with vacuum): from 37 s (24 atoms, 64 k-points, 6 steps) to 12 min (72 atoms, 16 k-points, 6 steps) on 16 vCPUs, summing to 19 min.", "r²SCAN single point, 8 runs (spin-polarised): from 19 s (12 atoms, 1,296 k-points) to 10 min (72 atoms, 36 k-points, cell with vacuum) on 16 vCPUs (Intel Xeon), summing to 26 min.", "Together these used 13 vCPU-hours.", "These runs were for 4 cuts of its faces together."]}}